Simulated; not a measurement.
{"formula": "SrHfBi2", "space_group": "R-3m", "property": "plasma frequency and Fermi velocity", "method": {"name": "r²SCAN+rVV10", "program": "The DFT code and BoltzTraP2 26.3.1", "known_error": "In our tests on 28 metals, its plasma frequencies missed the measured ones by 13% in the median and were mostly too high, most of all in the magnets Fe and FeSn, at 1.7 and 2.6 times the measured."}, "notes": ["BoltzTraP2 interpolated the bands from 169 irreducible k-points. The sums over the Fermi surface are at 300 K, without spin–orbit coupling. The plasma frequency is Drude's, unscreened. All electrons are taken to have one mean free path λ, which isn't calculated. Correlations that make electrons heavier are left out."], "values": {"plasma_frequency_eV": 2.21, "rms_fermi_velocity_1e5_m_per_s": 5.73, "resistivity_times_mean_free_path_1e-16_ohm_m2": 59.4, "lowest_plasma_frequency_eV": 1.78, "highest_plasma_frequency_eV": 2.4, "resistivity_times_mean_free_path_along_best_axis_1e-16_ohm_m2": 51.3, "resistivity_times_mean_free_path_along_worst_axis_1e-16_ohm_m2": 86.8}, "structure": {"cell": {"a": 4.354, "c": 22.96}, "sites": [["Sr", "3a", 0, 0, 0], ["Hf", "3b", 0, 0, 0.5], ["Bi", "6c", 0, 0, 0.2383]], "relaxed_in": "r²SCAN+rVV10", "starting_structure": "a calculated one from the Alexandria database"}, "ground_state": {"method": "r²SCAN+rVV10", "program": "dft", "energy_above_hull_meV_per_atom": 0, "magnetic_order": "none"}, "notes_on_the_results": {"notes": ["The plasma frequency is 2.40 eV in the ab plane and 1.78 along c, with a root mean square of 2.21. On their own k-mesh, these sums have 0.18 states per eV and atom at the Fermi level.", "The resistivity times λ is 51.3 × 10⁻¹⁶ Ω m² in the ab plane and 86.8 along c, with a harmonic mean of 59.4.", "The remaining notes are on the crystal's structure and ground state.", "Spin–orbit coupling takes the ground state's density of states at the Fermi level from 0.18 to 0.23 per eV per atom."]}, "run_times": {"this_property": ["r²SCAN+rVV10 single point with band energies, 2 runs (4 atoms, 392 k-points): 10 s (bands at 66 k-points) and 14 s (bands at 169 k-points) on 4 vCPUs (AMD EPYC).", "r²SCAN+rVV10 single point with band energies (4 atoms, 392 k-points, bands at 320 k-points): 8 s on 16 vCPUs (AMD EPYC).", "BoltzTraP2, band interpolation and Boltzmann transport, 2 runs (4 atoms, 4 bands): 4 s (66 irreducible k-points) and 4 s (169 irreducible k-points) on 4 vCPUs (AMD EPYC).", "Together these used 4.3 vCPU-minutes."]}}